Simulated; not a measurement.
{"formula": "BeCdSn2P4", "space_group": "I-4", "property": "Bader charges", "method": {"name": "r²SCAN, with Bader's analysis of the density", "program": "our DFT code", "known_error": "In our tests on over 100 crystals, our DFT code's and VASP's mean charges of an element differed by 0.01 e in the median, and by about 0.3 e at most, in perchlorates, where our DFT code's match a calculation with all the electrons."}, "notes": ["A Bader charge is not an oxidation state: in a salt it's usually smaller, and in an alloy it also counts how the atoms share the space.", "Our own script averages the atoms' charges, and gives any maximum of the density on a bond between two like atoms of a non-metal or metalloid to those atoms.", "The values leave out spin–orbit coupling.", "The remaining notes are on the crystal's structure and ground state.", "The gap in r²SCAN is typically 20 to 30% too narrow, by our tests."], "values": {"mean_charges_e": {"Be": 1.61, "Cd": 0.6, "Sn": 1.03, "P": -1.07}, "mean_basin_volumes_Å3": {"Be": 2.5, "Cd": 20.9, "Sn": 22.0, "P": 28.2}}, "structure": {"cell": {"a": 5.638, "c": 11.347}, "sites": [["Be", "2a", 0, 0, 0], ["Cd", "2c", 0, 0.5, 0.25], ["Sn", "2b", 0, 0, 0.5], ["Sn", "2d", 0, 0.5, 0.75], ["P", "8g", 0.2232, 0.2279, 0.8858]], "relaxed_in": "r²SCAN", "starting_structure": "a calculated one from the Open Quantum Materials Database"}, "ground_state": {"method": "r²SCAN", "program": "our DFT code", "energy_above_hull_meV_per_atom": 28, "magnetic_order": "none"}, "run_times": {"this_property": ["Our DFT code, r²SCAN single point with Bader charges (8 atoms, 200 k-points): 18 s on 4 vCPUs (AMD EPYC)."]}}